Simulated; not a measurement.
{"formula": "ZrS2", "space_group": "P-3m1", "property": "the electronic permittivity and Born charges in a chosen functional, on the same structure", "method": {"name": "the electrons' response, starting from the crystal as relaxed in r²SCAN+rVV10", "program": "our DFT code", "settings": {"functional": "r2scan"}, "run_in": "r²SCAN", "as_run": ["Our DFT code calculated the response to a field by perturbation theory in r²SCAN, on the structure from r²SCAN+rVV10."], "by_quantity": ["birefringence: r²SCAN, on the structure from r²SCAN+rVV10, of the electrons alone, at long wavelengths; in size", "electronic permittivity: r²SCAN, on the structure from r²SCAN+rVV10", "refractive index: r²SCAN, on the structure from r²SCAN+rVV10, of the electrons alone, at long wavelengths"], "in_general": "Perturbation theory in the chosen functional, with no U, gives the electrons' response to a uniform field, with local fields and exchange and correlation. The structure and magnetic order stay the ground state's, so a difference between functionals is the electrons' alone. Against about 20 crystals' measurements, the mean permittivity in PBEsol was typically 10% high, in r²SCAN 4% high and in HSE06 2% off, more at narrow gaps. Our DFT code, or in a repeat VASP, gives the permittivity and the Born charges, and our own scripts impose the crystal's symmetry and the charges' sum rule, and take square roots for the indices."}, "notes": ["Our DFT code calculated the response to a field by perturbation theory in r²SCAN, on the structure from r²SCAN+rVV10."], "structure": {"cell": {"a": 3.674, "c": 5.86}, "sites": [["Zr", "1a", 0, 0, 0], ["S", "2d", "1/3", "2/3", 0.2462]], "relaxed_in": "r²SCAN+rVV10", "starting_structure": "a calculated one from the Materials Project"}, "values": {"electronic_permittivity_in_r²SCAN": 8.09, "refractive_index_in_r²SCAN": 2.845, "birefringence_in_r²SCAN": 0.84}, "notes_on_the_results": {"notes": ["Electronic permittivity ε∞, with the ions held: 9.59 in the plane of a and b and 5.09 along c, with a mean of 8.09. Well below the gap and above the vibrations, the mean gives a refractive index of 2.845, and the birefringence is 0.840, with the lower index for a field along c.", "Born charges in e, as means over directions: Zr +5.16 (principal values +1.98, +6.75 and +6.75), S −2.58 (principal values −3.37, −3.37 and −0.99)."]}, "run_times": {"this_calculation": ["Our DFT code, r²SCAN single point (3 atoms, 288 k-points): 2 s on 4 vCPUs (AMD EPYC).", "Our DFT code, r²SCAN DFPT permittivity and Born charges with their ground state (3 atoms, 288 k-points, 288-point k-mesh for the field's response in a reduced basis, 2,592-point k-mesh for the sum of the electric susceptibility): 66 s on 4 vCPUs (AMD EPYC).", "Together these used 4.5 vCPU-minutes."]}}